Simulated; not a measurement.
{"formula": "CsPdH", "space_group": "Cmcm", "property": "electric field gradients and quadrupole couplings", "method": {"name": "r²SCAN+rVV10", "program": "dft", "known_error": "In our tests on 74 crystals, 83 quadrupole couplings of various elements lay typically 10% from the measured ones, and within 25% four times in five, though small ones can be far off."}, "notes": ["The gradients are for atoms at rest. Vzz is the tensor's principal value of largest size. A coupling is the size of eQVzz/h, for the isotope's tabulated quadrupole moment Q (Stone, IAEA, INDC(NDS)-0833, 2021).", "Our tests had no ²H.", "The remaining notes are on the crystal's structure and ground state.", "The gap in r²SCAN+rVV10 is typically 20 to 30% too narrow, by our tests."], "structure": {"cell": {"a": 6.077, "b": 9.229, "c": 5.451}, "sites": [["Cs", "4c", 0, 0.331, 0.25], ["Pd", "4a", 0, 0, 0], ["H", "4c", 0, 0.8838, 0.25]], "relaxed_in": "r²SCAN+rVV10", "starting_structure": "a calculated one from the Alexandria database"}, "values": {"sites": {"Cs": {"Vzz_1e21_V_per_m2": -8.93, "asymmetry": 0.6, "Vzz_axis": "along a (towards a neighbouring H)", "isotope": "133Cs", "quadrupole_coupling_size_MHz": 0.74, "highest_NQR_line_MHz": 0.153}, "Pd": {"Vzz_1e21_V_per_m2": null}, "H": {"Vzz_1e21_V_per_m2": -0.62, "asymmetry": 0.62, "isotope": "2H", "quadrupole_coupling_size_MHz": 0.043, "highest_NQR_line_MHz": 0.039}}}, "ground_state": {"method": "r²SCAN+rVV10", "program": "dft", "energy_above_hull_meV_per_atom": 0, "magnetic_order": "none"}, "notes_on_the_results": {"notes": ["In 10²¹ V/m², Vzz comes out as −23.0 (asymmetry 0.03) at Pd. That isn't given as a value, since it's what is left of large parts that cancel, on which our codes have disagreed."]}, "run_times": {"this_property": ["r²SCAN+rVV10 single point with electric field gradients (6 atoms, 240 k-points): 15 s on 4 vCPUs (Intel Xeon)."]}}